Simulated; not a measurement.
{"formula": "TiCoSb", "space_group": "F-43m", "property": "relaxed structure and ground state", "method": {"name": "r²SCAN", "program": "VASP 6.6.1", "in_general": "The crystal is relaxed with density functional theory in VASP, a plane-wave PAW code, using r²SCAN, a meta-GGA functional, with spin. DFT starts from a learned potential's guess (PET-MAD or PET-OMat) where that lies near the starting structure, and from the starting structure too where the guess goes far. A few collinear magnetic orders are tried wherever a moment survives, and the relaxation keeps the starting symmetry unless such an order lowers it. All this is at 0 K, for perfectly ordered crystals, without zero-point energy, spin–orbit coupling, a Hubbard U or long-range dispersion forces. VASP gives the energies, forces and stresses, and our own optimiser moves the atoms and the cell, with the stress corrected for the finite cutoff.", "caveats": ["r²SCAN puts the magnetic metals Cr, Fe and Co too low in energy beside many of their compounds, so one that has been made can seem unstable, most of all where that element is among its competing phases. In our tests, the formation energies of CoSb, Co₂P, Zr₂Co, HfCo₂, FeGe, FeSi and Cr₃Si lay about 0.1 to 0.2 eV per atom above measured ones, but those of Pt's alloys with Cr or Fe (CrPt₃, FePt, FePt₃ and Fe₃Pt) lay about as far below."]}, "notes": ["r²SCAN puts the magnetic metals Cr, Fe and Co too low in energy beside many of their compounds, so one that has been made can seem unstable, most of all where that element is among its competing phases. In our tests, the formation energies of CoSb, Co₂P, Zr₂Co, HfCo₂, FeGe, FeSi and Cr₃Si lay about 0.1 to 0.2 eV per atom above measured ones, but those of Pt's alloys with Cr or Fe (CrPt₃, FePt, FePt₃ and Fe₃Pt) lay about as far below."], "values": {"volume_Å3_per_atom": 16.71, "density_g_per_cm3": 7.57, "formation_energy_eV_per_atom": -0.653, "cohesive_energy_eV_per_atom": 4.62, "band_gap_eV": 1.2, "least_direct_gap_eV": 1.93, "magnetic_order": "none"}, "structure": {"cell": {"a": 5.853}, "sites": [["Ti", "4a", 0, 0, 0], ["Co", "4c", 0.25, 0.25, 0.25], ["Sb", "4b", 0.5, 0.5, 0.5]], "relaxed_in": "r²SCAN", "starting_structure": "a calculated one from the Materials Project", "before_relaxation": {"space_group": "F-43m", "cell": {"a": 5.857}, "sites": [["Ti", "4a", 0, 0, 0], ["Co", "4c", 0.25, 0.25, 0.25], ["Sb", "4b", 0.5, 0.5, 0.5]]}}, "notes_on_the_results": {"notes": ["Relaxed TiCoSb: space group F-43m, 3 atoms in the primitive cell, 16.71 Å³ per atom, 7.57 g/cm³", "Neighbours: Ti has 4 Co at 2.53 Å and 6 Sb at 2.93 Å. Co has 4 Sb at 2.53 Å and 4 Ti at 2.53 Å. Sb has 4 Co at 2.53 Å and 6 Ti at 2.93 Å.", "Formation energy: −0.653 eV per atom, from ω-Ti (space group P6/mmm, lower in r²SCAN than its usual form), ferromagnetic fcc Co (space group Fm-3m, lower in r²SCAN than its usual form) and rhombohedral Sb (space group R-3m).", "Magnetism: no moments survive from a start with parallel spins.", "Band gap (r²SCAN): 1.20 eV, indirect, from Γ to X. The least direct gap is 1.93 eV, at a point near k = (0.21, 0.21, 0). Here k is in the reciprocal axes of the conventional cell."]}, "run_times": {"this_calculation": ["VASP, r²SCAN single point, 2 runs (3 atoms): 37 s (7×7×7 k-mesh) and 50 s (5×5×5 k-mesh, spin-polarised, light settings) on 4 vCPUs (AMD EPYC).", "The learned potential PET-OMat, finite-difference Hessian to precondition DFT's relaxation (3 atoms): 9 s on 4 vCPUs (AMD EPYC).", "VASP, r²SCAN relaxation (3 atoms, 5×5×5 k-mesh, 2 steps): 66 s on 4 vCPUs (AMD EPYC).", "VASP, r²SCAN single point with band energies (3 atoms, 6×6×6 k-mesh, bands at 61 k-points): 84 s on 4 vCPUs (AMD EPYC).", "Together these used 16 vCPU-minutes."]}}